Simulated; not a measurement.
{"formula": "AgNiF3", "space_group": "Pm-3m", "property": "band gap and magnetic moments under pressure", "method": {"name": "r²SCAN+U (U = 2.4 eV on Ni), from cells of slightly less and more volume with the shape and atoms relaxed, at 0 K", "program": "dft", "known_error": "In our tests of r²SCAN on nine mostly stiff crystals without moments, the gap's dE/d ln V was on average 1.0 eV from the measured one and its dE/dP 7 meV per GPa, though a soft crystal's error per GPa can be many times that, and those tests say nothing of a magnet's slopes."}, "notes": ["The remaining notes are on the crystal's structure and ground state.", "In our tests on five chlorides and bromides, the gap in r²SCAN with a U was up to 1.5 eV too narrow. We have tested no fluoride, whose gap may be several eV too narrow.", "r²SCAN+U can choose the wrong magnetic order, or give one to a crystal that really has none."], "caution": "Some of these results are doubtful; see the notes after them.", "structure": {"cell": {"a": 3.948}, "sites": [["Ag", "1a", 0, 0, 0], ["Ni", "1b", 0.5, 0.5, 0.5], ["F", "3c", 0, 0.5, 0.5]], "relaxed_in": "r²SCAN+U (U = 2.4 eV on Ni)", "starting_structure": "a calculated one from the Alexandria database"}, "values": {"gap_slope_with_pressure_meV_per_GPa": -3.5, "gap_slope_with_log_volume_eV": 0.36, "least_direct_gap_slope_with_log_volume_eV": 1.63, "log_moment_slope_with_log_volume": 0.06, "hydrostatic_bulk_modulus_GPa": 103}, "ground_state": {"method": "r²SCAN+U", "program": "dft", "energy_above_hull_meV_per_atom": 27, "band_gap_eV": 2.44, "magnetic_order": "antiferromagnetic"}, "notes_on_the_results": {"notes": ["With 2% less and more volume (steps of 0.02 in ln V), and the shape and atoms relaxed, in the same magnetic order, the pressure changes by +2.16 and −1.97 GPa, which is a bulk modulus of 103 GPa.", "The r²SCAN+U gap changes by −7 meV when squeezed and by +7 meV when stretched, so dE/d ln V is 0.36 eV and dE/dP is −3.5 meV per GPa.", "The least direct gap changes by −32 meV when squeezed and by +33 meV when stretched, so its dE/d ln V is 1.63 eV and its dE/dP is −15.8 meV per GPa.", "The integral of the spin density's size, which is 0.38 μB per atom, changes by −0.13% when squeezed and by +0.12% when stretched, so d ln m/d ln V is 0.06.", "A slope of under 1 eV in the volume is within the method's error, so even its sign is unsure.", "The remaining notes are on the crystal's structure and ground state.", "The crystal lies 27 meV per atom above another structure of this formula, one from our own calculations in space group Pnma."]}, "run_times": {"this_property": ["r²SCAN+U relaxation in a fixed cell, 3 runs (10 atoms, 7×7×7 k-mesh, spin-polarised, 1 step): 9 to 12 s each on 16 vCPUs (Intel Xeon), summing to 32 s.", "r²SCAN+U single point with band energies, 3 runs (10 atoms, 7×7×7 k-mesh, spin-polarised): from 23 s (bands at 21 k-points) to 25 s (bands at 23 k-points) on 4 vCPUs (Intel Xeon), summing to 73 s.", "Together these used 13 vCPU-minutes."]}}